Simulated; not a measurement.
{"formula": "Ba2MnSe3", "space_group": "Pnma", "property": "electronic permittivity and Born charges", "method": {"name": "HSE06 perturbation theory, with the ions held, on the structure from r²SCAN+rVV10, in its magnetic order and averaged over that order's domains", "program": "dft", "known_error": "In our tests of HSE06 on 15 magnetic insulators, beside four in which it gave no value or didn't finish, the electronic permittivity was typically 6% from the measured one, and no crystal's mean error was much over 10%, except in two compounds of Eu, whose values were 20 and 51% too high."}, "notes": ["The indices and the reflectance, at normal incidence, hold well below the gap and above the vibrations, and the polarisability is by Clausius and Mossotti's relation. A single permittivity is a mean over directions, and the single index and the reflectance follow from the mean electronic permittivity. The principal indices are listed lowest first, and the birefringence is their spread.", "Tensors have x along a and y in the plane of a and b, and a Born tensor is that of the atom at its site's listed position, with a row for each direction of the field. An element's sites are numbered in the structure's order.", "The structure's stability wasn't tested in HSE06.", "The remaining notes are on the crystal's structure and ground state.", "Without a U, the gap in r²SCAN+rVV10 of a compound with moments on an open d shell can be several times too narrow.", "r²SCAN+rVV10 can choose the wrong magnetic order, or give one to a crystal that really has none."], "caution": "Some of these results are doubtful; see the notes after them.", "structure": {"cell": {"a": 9.117, "b": 4.46, "c": 17.721}, "sites": [["Ba", "4c", 0.0813, 0.25, 0.2129], ["Ba", "4c", 0.2436, 0.25, 0.9568], ["Mn", "4c", 0.1278, 0.25, 0.6336], ["Se", "4c", -0.0016, 0.25, 0.3996], ["Se", "4c", 0.1827, 0.25, 0.7731], ["Se", "4c", 0.3757, 0.25, 0.572]], "relaxed_in": "r²SCAN+rVV10", "starting_structure": "a measured one from the Crystallography Open Database"}, "values": {"electronic_permittivity": 5.31, "refractive_index": 2.31, "principal_refractive_indices": [2.291, 2.303, 2.322], "birefringence": 0.03, "reflectance_below_the_gap": 0.156, "electronic_polarisability_Å3_per_formula_unit": 25.4, "electronic_permittivity_tensor": [[5.25, 0, 0], [0, 5.39, 0], [0, 0, 5.3]], "born_charges_e": [{"site": "Ba1", "mean": 2.53, "tensor": [[2.53, 0, -0.4], [0, 2.84, 0], [-0.5, 0, 2.23]]}, {"site": "Ba2", "mean": 2.71, "tensor": [[2.78, 0, -0.02], [0, 2.3, 0], [-0.09, 0, 3.04]]}, {"site": "Mn", "mean": 1.78, "tensor": [[1.51, 0, -0.08], [0, 2.14, 0], [-0.07, 0, 1.69]]}, {"site": "Se1", "mean": -2.33, "tensor": [[-2.04, 0, -0.11], [0, -2.99, 0], [-0.13, 0, -1.96]]}, {"site": "Se2", "mean": -2.36, "tensor": [[-2.26, 0, 0.02], [0, -2.18, 0], [-0.07, 0, -2.65]]}, {"site": "Se3", "mean": -2.32, "tensor": [[-2.52, 0, 0.12], [0, -2.1, 0], [0.09, 0, -2.35]]}]}, "ground_state": {"method": "r²SCAN+rVV10", "program": "dft", "energy_above_hull_meV_per_atom": 0, "magnetic_order": "antiferromagnetic"}, "notes_on_the_results": {"notes": ["The field's k-mesh was a little too coarse. So HSE06's response is corrected by half of the change that PBEsol+U shows from that mesh to a converged one, since HSE06's electronic permittivity changed by about that share in our tests. Uncorrected, the mean electronic permittivity is 5.23."]}, "run_times": {"this_property": ["HSE06 single point (48 atoms, 4 k-points, spin-polarised): 2.2 min on 16 vCPUs (AMD EPYC).", "HSE06 DFPT permittivity and Born charges with their ground state (48 atoms, 4 k-points, spin-polarised): 5.7 h on 32 vCPUs (AMD EPYC).", "PBEsol+U single point, 2 runs (48 atoms, spin-polarised): 29 s (8 k-points) and 52 s (36 k-points) on 16 vCPUs (AMD EPYC).", "PBEsol+U single point with band energies, 2 runs (48 atoms, 36 k-points, spin-polarised): 55 s (bands at 5 k-points) and 2.7 min (bands at 34 k-points) on 16 vCPUs (AMD EPYC).", "PBEsol+U DFPT permittivity and Born charges with their ground state (48 atoms, 4 k-points, spin-polarised): 44 min on 16 vCPUs (Intel Xeon).", "PBEsol+U DFPT permittivity and Born charges with their ground state (48 atoms, 12 k-points, 72-point k-mesh for the field's response in a reduced basis, spin-polarised): 64 min on 32 vCPUs (Intel Xeon).", "Together these used 229 vCPU-hours."]}}